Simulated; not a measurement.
{"film": "amorphous In–Ga–Zn oxide (In:Ga:Zn = 2:1:1)", "defect": "two H in an oxygen vacancy", "method": "Plane-wave PAW DFT in VASP 6.6.1, with the potentials In_d, Ga_d_GW, Zn, O and H, at 450 eV, in a periodic amorphous cell of about 72 metal atoms, made self-consistent at the one k-point (¼, ¼, ¼). Each run begins with a rough one in PBEsol, which in a charged cell gives a BRMIX warning, as it starts from neutral atoms. Every run is a single point at a structure that r²SCAN relaxed in our DFT code, in a cell that a learned potential had quenched. A defect's structure is a minimum from a search about one site. It needn't be the lowest there, nor its charge the stable one. The cell has one defect for about 100 O, and a uniform background cancels any charge. Its O are matched to the perfect film's by the least movement, which also names any vacant site, and a distance from the defect is from the nearest of that site and its H. r²SCAN and LAK are meta-GGAs, and HSE06 is a screened hybrid. A shift is a core electron's binding energy, as XPS sees it, less its element's mean in the perfect cell. An initial-state shift has no hole, and is that of the depth of r²SCAN's 1s level, for the metals too. A shift with the hole comes from the cost in total energy of taking an electron from one atom's O 1s, In 3d, Ga 2p or Zn 2p shell and out of the cell, while the valence electrons relax, without spin, and the atoms and the other core electrons are held. That cost less the 1s level's depth is set against its mean over eight O, or two atoms of that metal, drawn at random from the perfect cell, and the difference is added to the initial-state shift. A defect's cell is aligned with the perfect one on the levels of the half of the atoms that lie furthest from the defect. The atoms described are any hydroxyl's O, the nearest metal to any H on metal and, where electrons are trapped, the nearby metal or pair of metals whose spheres gain most s electrons in r²SCAN. Beside an H, those must also match the metals that hold the electrons in our DFT code. If that leaves no O or no metal, the most changed one is added, which is that within 4 Å whose 1s level the defect moves most, up or down. In, Ga and Zn count as bonded to O within 2.65, 2.35 and 2.5 Å, and to H within 2.45, 2.2 and 2.25, and H to O within 1.3.", "film's_making": "The film is modelled by 8 cubic, periodic and stoichiometric cells of 171 atoms, with no surface and no hydrogen of their own. A learned potential cooled each from a melt, at 10 K/ps from 1,900 to 700 K, at no pressure. r²SCAN relaxed the cells to zero pressure, though a cube keeps a shear stress of about 1 GPa, and aged them: it put a vacancy (neutral, and +2) or a proton at each O, or a hydride beside each metal atom, relaxed, undid that and relaxed again, and kept any form that was over 0.04 eV lower with no O–O or metal–metal bond. A wider search can still find lower ones. A sputtered or ALD film isn't made so, and its structure may differ.", "known_errors": "An initial-state shift can have the wrong sign beside a defect: in our first 450 or so defects, r²SCAN's hole added 0.4 to 1.0 eV at a hydroxyl, and took 0.3 to 1.0 eV from a metal with trapped electrons, 0.2 ± 0.1 from a hydride's metal and 0.1 ± 0.2 from an O beside a vacancy. Beside a charged defect that was alone, with no free carriers, the shifts would be roughly 0.2 eV higher for each positive charge and lower for each negative one, which can be 100% of them, and that isn't added. The few drawn atoms leave the zero of the shifts with a hole unsure by about 0.04 eV, or 8% of a shift of 0.5 eV. In five defects' cells, a cutoff of 600 eV or four k-points moved r²SCAN's shifts by at most 0.01 eV, or 2% of their mean size. Between gases, such shifts were within about 5% of those of PySCF with all electrons, though each metal had only two or three gases. No larger cell was tried, and no second code has repeated a film.", "lab_check": "Against hydroxyls' measured O 1s shifts in eight crystalline hydroxides and oxyhydroxides, r²SCAN's were 14% (0.16 eV) off on average, mostly too small, which passes our bar of 25%. LAK's and HSE06's were 12% off. In amorphous InGaZnO₄, ZnGa₂O₄ and ZnAl₂O₄, seven separations of O 1s from a metal's line, less the same in that metal's own oxide, were 92% (0.23 eV) off in r²SCAN, which misses that bar, though the sources themselves scatter by 0.1 to 0.3 eV. The shifts of metal–metal bonds in GaSe and InSe had the right sign and were 33% too small, but are too few for a test. No shift at a vacancy or a hydride was checked.", "series": "XPS shifts: pairs of H in oxygen vacancies in amorphous In–Ga–Zn oxide (In:Ga:Zn = 2:1:1)", "cell": {"name": "cell 1, site 106", "atoms_with_no_defect": "In36 Ga18 Zn18 O99", "side_Å": 13.07, "film's_density_g/cm³": 6.1}, "charge": "+2", "hydrogen_is": "one H on metal and a hydroxyl", "metals_about_the_vacant_site_in_the_perfect_film": "In4", "atoms_within_4_Å_of_the_defect_or_described_below,_by_their_numbers_in_this_cell,_xyz_in_Å": "the vacant site: 0.12 -0.16 -0.28; H 170: 0.00 0.00 0.00; H 171: 3.36 0.72 0.75; O 167: 3.96 0.58 0.00; In 29: 0.42 1.82 -0.23; In 5: -2.07 -0.90 -0.12; O 130: 2.22 2.64 0.40; O 112: 2.58 1.05 2.86; Ga 39: 3.43 2.19 -1.04; In 23: 1.12 -1.93 1.04; O 86: 3.15 -1.66 1.22; Ga 41: 3.84 -1.28 -0.56; O 93: 1.99 -1.73 -1.08; In 19: 3.82 -0.64 2.89; In 7: 1.38 -0.56 -2.63; O 151: -1.02 -2.14 1.37; Zn 57: 6.04 1.47 0.73; O 107: 5.62 0.44 2.59; O 111: -1.39 -2.37 -1.47; O 157: 1.87 1.44 -2.03; In 17: 2.59 3.02 2.43; O 97: -0.57 2.48 1.49; O 132: 5.06 3.02 -0.07; O 102: -2.56 0.36 -1.80; O 83: -0.79 2.61 -1.67; O 104: -0.47 -0.52 -3.57; O 115: 0.69 -1.10 3.18; O 127: 4.36 -0.83 -2.33; In 30: -1.31 1.37 -3.21; Zn 65: -1.24 -1.35 3.19; O 110: -3.64 0.26 0.74; O 125: 5.47 -2.23 -0.25; O 105: 4.79 2.09 -2.48; O 143: 4.54 3.72 2.88; O 152: -6.07 0.34 -0.56; Ga 46: -1.43 1.99 3.04; O 161: 1.08 -3.93 0.30; Zn 56: -1.92 -1.84 -3.27", "atoms": [{"line": "O 1s of atom 167", "is": "a hydroxyl's O", "neighbours_(and_how_many_O_each_metal_has)": "Ga at 1.95 Å (5 O), Ga at 1.99 Å (6 O), Zn at 2.38 Å (5 O); H at 0.973 Å", "from_the_defect_Å": 0.97, "in_the_perfect_film": "Ga at 1.85 Å (5 O), Ga at 1.87 Å (6 O), Zn at 2.06 Å (5 O)", "moved_from_there_Å": 0.23, "initial-state_shift_in_r²SCAN_eV": 1.23, "of_which_the_change_from_the_perfect_film_eV": 1.85, "shift_with_the_hole_eV": {"r²SCAN": 2.13, "LAK": 2.27, "HSE06": 2.13}}, {"line": "In 3d of atom 29", "is": "the nearest metal to an H on metal", "neighbours": "O at 2.04, 2.08, 2.10 and 2.34 Å; H at 1.88 Å; nearest metal Ga at 3.14 Å", "from_the_defect_Å": 1.88, "in_the_perfect_film": "O at 2.06, 2.07, 2.10, 2.10 and 2.31 Å; nearest metal Ga at 3.11 Å", "moved_from_there_Å": 0.11, "initial-state_shift_in_r²SCAN_eV": 0.31, "of_which_the_change_from_the_perfect_film_eV": 0.45, "shift_with_the_hole_eV": {"r²SCAN": 0.15, "LAK": 0.16, "HSE06": 0.17}}], "other_atoms_within_4_Å": {"columns": "the atom (and its neighbours), its distance from the defect in Å, its initial-state shift in r²SCAN, and the change in that from the perfect film, in eV", "rows": ["In 5 (5 O and 1 H, was 6 O) 2.26 0.57 0.40", "O 130 (In2Ga) 2.26 -0.09 0.11", "O 112 (In3) 2.27 -0.08 0.34", "Ga 39 (6 O) 2.32 0.19 0.31", "In 23 (5 O, was 6 O) 2.43 0.79 0.52", "O 86 (In2Ga) 2.44 0.07 0.37", "Ga 41 (5 O) 2.44 0.24 0.60", "O 93 (In3Ga) 2.57 0.71 0.63", "In 19 (5 O) 2.58 -0.21 0.22", "In 7 (4 O, was 5 O) 2.70 0.40 0.18", "O 151 (In3Zn) 2.74 0.65 0.39", "Zn 57 (5 O) 2.78 0.15 0.37", "O 107 (In2GaZn) 2.93 0.36 0.13", "O 111 (InGaZn) 2.93 -0.11 0.13", "O 157 (In3Ga) 2.95 0.41 0.18", "In 17 (5 O) 2.95 0.14 0.17", "O 97 (In2Ga) 2.95 -0.04 -0.03", "O 132 (InGaZn2) 2.97 -0.03 0.24", "O 102 (In3) 3.12 -0.23 0.13", "O 83 (In2Zn) 3.20 -0.25 0.02", "O 104 (In2Zn) 3.37 -0.01 -0.04", "O 115 (In3Zn) 3.44 0.18 0.36", "O 127 (InGaZn) 3.59 -0.32 0.25", "In 30 (5 O) 3.60 0.01 0.00", "Zn 65 (4 O) 3.68 0.30 0.22", "O 110 (In2Zn2) 3.72 0.33 0.13", "O 125 (InGa2) 3.76 0.23 0.24", "O 105 (In2GaZn) 3.79 -0.23 0.15", "O 143 (In3Zn) 3.86 0.52 0.01", "O 152 (In2Zn2) 3.89 0.43 0.20", "Ga 46 (4 O) 3.91 0.29 -0.06", "O 161 (In3) 3.93 -0.10 0.24", "Zn 56 (4 O) 3.99 -0.44 0.05"]}, "initial-state_shifts_in_r²SCAN_of_the_cell's_97_O_other_than_a_hydroxyl's": {"mean_change_from_the_perfect_film_of_the_21_within_4_Å_eV": 0.2, "greatest_eV": {"here": 0.94, "at_the_same_sites_in_the_perfect_film": 1.03}, "number_over_+0.8_eV": {"here": 1, "at_the_same_sites_in_the_perfect_film": 1}}, "rough_addition_to_the_shifts_beside_the_defect_if_it_were_alone,_with_no_background_or_free_carriers,_as_a_point_charge_in_the_film's_calculated_static_permittivity_eV": 0.38, "mean_seconds_for_one_hole_on_16_vCPUs,_with_the_last_two_starting_from_r²SCAN's_orbitals": {"the start in PBEsol": 294, "r²SCAN": 520, "LAK": 698, "HSE06": 3192}, "run_times": ["r²SCAN ground state, with core levels and field gradients, in VASP, 2 runs (171 to 172 atoms): 657 to 665 s each on 16 vCPUs (AMD EPYC).", "single points with a core hole in r²SCAN, then LAK, then HSE06, in VASP, 2 runs (172 atoms): 4,595 to 4,814 s each on 16 vCPUs (AMD EPYC, Intel Xeon).", "LAK ground state, with core levels and field gradients, in VASP (172 atoms): 838 s on 16 vCPUs (Intel Xeon).", "HSE06 ground state, with core levels and field gradients, in VASP (172 atoms): 4,462 s on 16 vCPUs (Intel Xeon)."]}